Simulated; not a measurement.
{"formula": "CaSiTeO6", "space_group": "P312", "property": "surface energy and band edges", "of": {"face": "(1 0 -1 0)", "terminations": ["Si, with 2 O at 0.14 Å beneath it as cut", "2 O, with Ca at 0.08 Å beneath it as cut"]}, "method": {"name": "r²SCAN on a slab", "program": "dft"}, "notes": ["The cut breaks 8.0 Ca–O (2.38 Å) and 8.0 Si–O (1.80 Å) bonds per nm², for the two new faces together.", "The slab's two sides differ, so its energy and stress are their means, and any pair of numbers is in the order of the terminations.", "The slab is bare and stoichiometric. A learned potential (PET-OMat) chose its cut.", "The values leave out spin–orbit coupling.", "The remaining notes are on the crystal's structure and ground state.", "The gap in r²SCAN is typically 20 to 30% too narrow, by our tests."], "caution": "Some of these results are doubtful; see the notes after them.", "structure": {"cell": {"a": 4.921, "c": 5.077}, "sites": [["Ca", "1a", 0, 0, 0], ["Si", "1d", "1/3", "2/3", 0.5], ["Te", "1f", "2/3", "1/3", 0.5], ["O", "6l", 0.019, 0.3848, 0.7034]], "relaxed_in": "r²SCAN", "starting_structure": "a calculated one, made by putting other elements into a structure from the Materials Project or the Crystallography Open Database and relaxing it with the learned potential PET-OMat", "slab": {"atoms": 90, "thickness_A": 21.3, "surface_cell": {"a": 5.08, "b": 9.84, "gamma": 90.0}}}, "values": {"mean_surface_energy_J_per_m2": null, "ionisation_energy_eV": null, "electron_affinity_eV": null}, "ground_state": {"method": "r²SCAN", "program": "dft", "energy_above_hull_meV_per_atom": 10, "magnetic_order": "none"}, "notes_on_the_results": {"notes": ["As cut, the slab has an electric field inside, from a polar cut or from charge that passes between its sides, and it wasn't relaxed. Another termination of this face needn't have one. Such a field tilts a slab's levels, and makes its energy depend on its thickness. So its figures are unreliable, and none is given as a value."], "on_the_method": {"known_error": "None applies, since it gives no value."}}, "run_times": {"this_property": ["The learned potential PET-OMat, first guess at the structure, which DFT may not use (9 atoms): 11 s on 4 vCPUs (Intel Xeon).", "The learned potential PET-OMat, screening and relaxations of candidate slabs, 5 runs (at most 128 atoms): from 2.0 min (1 face) to 11 min (13 faces) on 16 vCPUs, summing to 21 min.", "r²SCAN single point, 11 runs: from 18 s (54 atoms, 9 k-points, cell with vacuum) to 2.4 min (54 atoms, 88 k-points, cell with vacuum) on 16 vCPUs (AMD EPYC), summing to 9.5 min.", "r²SCAN single point, 6 runs: from 7 s (9 atoms, 120 k-points) to 47 s (54 atoms, 6 k-points, cell with vacuum) on 4 vCPUs, summing to 2.8 min.", "r²SCAN single point, 3 runs: from 10 s (9 atoms, 126 k-points) to 2.1 min (9 atoms, 1,760 k-points) on 4 vCPUs, summing to 2.9 min.", "r²SCAN relaxation in a fixed cell, 6 runs (cell with vacuum): from 27 s (54 atoms, 6 k-points, 6 steps) to 43 s (81 atoms, 6 k-points, 6 steps) on 16 vCPUs (AMD EPYC), summing to 3.5 min.", "r²SCAN single point with band energies, 3 runs (cell with vacuum): from 61 s (72 atoms, 12 k-points, bands at 22 k-points) to 74 s (81 atoms, 9 k-points, bands at 16 k-points) on 16 vCPUs (AMD EPYC), summing to 3.4 min.", "r²SCAN single point with band energies, 2 runs (9 atoms, bands at 1 k-point): 7 s (4×4×4 k-mesh) and 8 s (81 k-points) on 4 vCPUs (AMD EPYC).", "HSE06 single point with band energies (9 atoms, 4×4×4 k-mesh, bands at 4 k-points): 27 s on 16 vCPUs (AMD EPYC).", "HSE06 single point, 3 runs (cell with vacuum): from 44 s (54 atoms, 4 k-points) to 63 s (45 atoms, 6 k-points) on 16 vCPUs (AMD EPYC), summing to 2.8 min.", "Together these used 11 vCPU-hours.", "These runs were for 5 cuts of its faces together."]}}